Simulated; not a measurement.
{"formula": "KNa2CoO4", "space_group": "I-42m", "property": "relaxed structure and formation energy", "method": {"name": "r²SCAN+U (U = 2.3 eV on Co)", "program": "dft", "known_error": "On oxides and halides with a U in our tests, it missed measured formation enthalpies by 0.03 eV per atom and volumes by 1% on average. Its competing phases and elements may have used any of our builds. Put on one zero, their energies agreed within 0.13 meV per atom in nine of ten, but about one magnetic run in fifty ended in another state."}, "notes": ["A learned potential took the relaxation's first steps, and DFT finished it. No distortion of lower symmetry was looked for, except any that an order of spins or orbitals brings, so the crystal may be unstable against one.", "The hull is built from a list of measured and predicted phases of these elements, in the same method. Most of those were relaxed by a learned potential and then loosely by DFT, which in a few left the potential's cell as it was.", "The energies of the metals with a U, and of O₂, F₂ and Cl₂, each have a shift that is fitted to measured formation enthalpies.", "The formation energy is relative to bcc K, bcc Na, Co's fitted energy and O₂'s fitted energy.", "Our list of phases has no other structure of this formula, so none was compared.", "Its gap is called direct or indirect in the zone of the magnetic cell, which is 4 times as large as the crystal's primitive cell and folds its bands.", "In our tests on oxides, the gap in r²SCAN with a U missed measured ones by 0.5 eV on average, and was about as often too wide as too narrow.", "r²SCAN+U can choose the wrong magnetic order, or give one to a crystal that really has none."], "caution": "Some of these results are doubtful; see the notes after them.", "structure": {"cell": {"a": 5.805, "c": 6.905}, "sites": [["K", "2a", 0, 0, 0], ["Na", "4d", 0, 0.5, 0.25], ["Co", "2b", 0, 0, 0.5], ["O", "8i", 0.186, 0.186, 0.3818]], "relaxed_in": "r²SCAN+U (U = 2.3 eV on Co)", "before_relaxation": {"source": "a calculated one from the Alexandria database", "space_group": "I-42m", "cell": {"a": 5.858, "c": 7.147}, "sites": [["K", "2a", 0, 0, 0], ["Na", "4d", 0, 0.5, 0.25], ["Co", "2b", 0, 0, 0.5], ["O", "8i", 0.1844, 0.1844, 0.3827]]}}, "values": {"formation_energy_eV_per_atom": -1.326, "energy_above_hull_meV_per_atom": 90, "band_gap_eV": 1.15, "gap_is_direct": true, "least_direct_gap_eV": 1.15, "density_g_per_cm3": 2.97, "volume_Å3_per_atom": 14.54, "magnetic_order": "antiferromagnetic", "kind_of_order_is_decided_in_this_method": true, "net_moment_μB_per_formula_unit": 0.0, "dimensions_of_bonding": 3, "is_polar": false, "nearest_neighbours_Å": {"Co–O": 1.73, "Na–O": 2.31, "K–O": 2.7}, "neighbours": {"K": "8 O (4 at 2.70 and 4 at 3.05 Å) [distorted KO₈ triangular dodecahedron]", "Na": "4 O at 2.31 Å [NaO₄, with angles of 99 and 134°]", "Co": "4 O at 1.73 Å [CoO₄ tetrahedron, angles 103 to 124°]", "O": "1 Co at 1.73 Å, 2 Na at 2.31 Å and 2 K at 2.70 and 3.05 Å"}, "shortest_distances_of_other_pairs_Å": {"K–Na": 3.38, "Na–Co": 3.38, "K–Co": 3.45, "Na–Na": 3.45}, "lowest_mixture_of_other_formulas": [{"formula": "Na4CoO4", "space_group": "P-1", "share_of_atoms": 0.44, "formation_energy_eV_per_atom": -1.494, "structure_is_by_analogy": true}, {"formula": "NaCoO2", "space_group": "R-3m", "share_of_atoms": 0.217, "formation_energy_eV_per_atom": -1.532, "structure_is_from": "the Materials Project"}, {"formula": "KO2", "space_group": "Immm", "share_of_atoms": 0.179, "formation_energy_eV_per_atom": -1.043, "structure_is_by_analogy": true}, {"formula": "K6Co2O7", "space_group": "P2_1/c", "share_of_atoms": 0.163, "formation_energy_eV_per_atom": -1.456, "structure_is_from": "the Materials Project"}], "energy_above_that_mixture_meV_per_atom": 90}, "notes_on_the_results": {"notes": ["Through its 4 O, Na shares corners with 4 Na (Na–O–Na 126°) and 4 Co. Through its 4 O, Co shares corners with 8 Na. That count leaves out K.", "Occupations of the d shells' natural orbitals, out of 1 for each spin, with U = 2.3 eV on Co: Co, majority 0.99 × 4, 0.71 and minority 0.52, 0.47 × 2, 0.41, 0.37.", "The electrons with a U may settle in several states, and this is the lowest that a search found in this cell."]}, "run_times": {"relaxation_and_ground_state": ["The learned potential PET-OMat, first guess at the structure, which DFT may not use (8 atoms): 13 s on 4 vCPUs (Intel Xeon).", "r²SCAN+U single point, 15 runs: from 5 s (8 atoms, 75 k-points, light settings) to 20 s (32 atoms, 16 k-points, spin-polarised, light settings) on 4 vCPUs (Intel Xeon), summing to 2.9 min.", "r²SCAN+U single point (32 atoms, 5×5×5 k-mesh, spin-polarised): 21 s on 16 vCPUs (Intel Xeon).", "r²SCAN+U search for the lowest filling of the orbitals, 2 runs (spin-polarised, light settings): 16 s (32 atoms, 2×2×2 k-mesh) and 29 s (8 atoms, 3×3×3 k-mesh) on 4 vCPUs (Intel Xeon).", "r²SCAN+U relaxation, 2 runs (8 atoms, 72 k-points): 10 s (6 steps) and 18 s (spin-polarised, 7 steps) on 4 vCPUs (Intel Xeon).", "r²SCAN+U single point with band energies, 2 runs (32 atoms, 5×5×5 k-mesh, spin-polarised): 36 s (bands at 12 k-points) and 55 s (bands at 37 k-points) on 16 vCPUs (Intel Xeon).", "Together these used 47 vCPU-minutes."]}}